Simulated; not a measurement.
{"formula": "CoTi3Te6", "space_group": "R-3", "property": "relaxed structure and formation energy", "method": {"name": "r²SCAN", "program": "dft", "known_error": "On magnetic metals in our tests, it missed measured formation enthalpies by 0.08 eV per atom and volumes by 2% on average. Its competing phases and elements may have used any of our builds. Put on one zero, their energies agreed within 0.13 meV per atom in nine of ten, but about one magnetic run in fifty ended in another state."}, "notes": ["A learned potential took the relaxation's first steps, and DFT finished it. No distortion of lower symmetry was looked for, except any that an order of spins or orbitals brings, so the crystal may be unstable against one.", "The values with spin–orbit coupling rest on a further run, with no atom moved and the spins started along c. All the others leave it out.", "The hull is built from a list of measured and predicted phases of these elements, in the same method. Most of those were relaxed by a learned potential and then loosely by DFT, which in a few left the potential's cell as it was.", "In our tests the cohesive energies of 22 transition metals missed by 0.4 eV per atom on average, and a compound carries its elements' errors in proportion.", "The states at the Fermi level are averaged over about 0.1 eV.", "A label such as Ti1 counts that element's sites, in the structure's order.", "Our list of phases has no other structure of this formula, so none was compared.", "r²SCAN can give a metal moments that are too large, or that the real one lacks, and can choose the wrong order.", "r²SCAN puts the magnetic metals Cr, Fe and Co too low in energy beside many of their compounds, so this crystal's energy above the hull may be too high."], "caution": "Some of these results are doubtful; see the notes after them.", "structure": {"cell": {"a": 6.688, "c": 19.173}, "sites": [["Co", "3a", 0, 0, 0], ["Ti", "3b", 0, 0, 0.5], ["Ti", "6c", 0, 0, 0.164], ["Te", "18f", 0.0046, 0.3343, 0.413]], "relaxed_in": "r²SCAN", "before_relaxation": {"source": "a guess, made by putting other elements into a known structure and scaling its cell", "space_group": "R-3", "cell": {"a": 6.545, "c": 18.95}, "sites": [["Co", "3a", 0, 0, 0], ["Ti", "3b", 0, 0, 0.5], ["Ti", "6c", 0, 0, 0.1671], ["Te", "18f", 0.0002, 0.3324, 0.411]]}}, "values": {"formation_energy_eV_per_atom": -0.693, "energy_above_hull_meV_per_atom": 51, "cohesive_energy_eV_per_atom": 3.93, "band_gap_eV": 0.0, "states_at_fermi_level_per_eV_per_atom": 0.49, "unenhanced_sommerfeld_coefficient_mJ_per_K2_per_mol_of_atoms": 1.17, "density_g_per_cm3": 6.49, "volume_Å3_per_atom": 24.76, "magnetic_order": "ferrimagnetic", "kind_of_order_is_decided_in_this_method": true, "net_moment_μB_per_formula_unit": 0.92, "formation_energy_with_spin_orbit_eV_per_atom": -0.688, "band_gap_with_spin_orbit_eV": 0.0, "states_at_fermi_level_with_spin_orbit_per_eV_per_atom": 0.51, "dimensions_of_bonding": 3, "is_polar": false, "nearest_neighbours_Å": {"Co–Te": 2.73, "Ti–Te": 2.78}, "neighbours": {"Co": "6 Te at 2.73 Å and 2 Ti at 3.14 Å [CoTe₆ octahedron]", "Ti1": "6 Te at 2.78 Å [TiTe₆ octahedron]", "Ti2": "6 Te (3 at 2.78 and 3 at 2.80 Å) and 1 Co at 3.14 Å [TiTe₆ octahedron, angles 86 to 92°]", "Te": "1 Co at 2.73 Å and 3 Ti (2 at 2.78 and 1 at 2.80 Å)"}, "shortest_distances_of_other_pairs_Å": {"Ti–Ti": 3.86}, "lowest_mixture_of_other_formulas": [{"formula": "TiTe2", "space_group": "P-3m1", "share_of_atoms": 0.9, "formation_energy_eV_per_atom": -0.826, "structure_is_from": "the Materials Project"}, {"formula": "Co", "share_of_atoms": 0.1}], "energy_above_that_mixture_meV_per_atom": 51}, "notes_on_the_results": {"notes": ["Through its 6 Te, Co shares faces with 2 Ti, and corners with 12 Ti. Through its 6 Te, Ti1 shares edges with 6 Ti, and corners with 6 Co. Through its 6 Te, Ti2 shares a face with 1 Co, edges with 6 Ti, and corners with 3 Co.", "The formation energy is relative to ferromagnetic fcc Co (lower in r²SCAN than its usual form), ω-Ti (lower in r²SCAN than its usual form) and trigonal Te.", "In its magnetic order, a distortion shifts atoms by up to 0.03 Å, which is averaged out in the structure that is given."]}, "run_times": {"relaxation_and_ground_state": ["The learned potential PET-OMat, first guess at the structure, which DFT may not use (10 atoms): 9 s on 4 vCPUs (AMD EPYC).", "r²SCAN single point, 3 runs (10 atoms): from 12 s (50 k-points, spin-polarised) to 13 s (4×4×4 k-mesh, spin-polarised, light settings) on 4 vCPUs (AMD EPYC), summing to 37 s.", "r²SCAN single point, 11 runs (spin-polarised): from 8 s (10 atoms, 200 k-points, light settings) to 1.9 min (20 atoms, 256 k-points) on 16 vCPUs (AMD EPYC), summing to 5.8 min.", "r²SCAN relaxation, 2 runs (spin-polarised): 30 s (10 atoms, 196 k-points, 6 steps) and 84 s (20 atoms, 90 k-points, 5 steps) on 16 vCPUs (AMD EPYC).", "r²SCAN single point with band energies (20 atoms, 256 k-points, bands at 274 k-points, spin-polarised): 2.9 min on 16 vCPUs (AMD EPYC).", "r²SCAN single point with density of states (20 atoms, 60 k-points, 480-point k-mesh for the density of states, spin-polarised): 64 s on 16 vCPUs (AMD EPYC).", "r²SCAN+SOC single point with density of states (20 atoms, 60 k-points, 480-point k-mesh for the density of states): 8.1 min on 16 vCPUs (AMD EPYC).", "Together these used 5.3 vCPU-hours."]}}